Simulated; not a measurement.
{"kind": "the pinning of a ferroelectric domain wall by a point defect", "material": "LiNbO₃", "phase": "the lithium niobate structure (R3c, on hexagonal axes), whose non-polar parent is R-3c", "condition": "on its own relaxed lattice", "wall": "180° wall on (11-20), the Y wall", "defect": "Er in place of Li, with a charge of +2", "site": "at (0.25, 0.25, 0.25) of the non-polar parent's rhombohedral cell", "method": "Plane-wave PAW DFT at 0 K, with no applied field and no zero-point energy, in our DFT code, whose builds are named with the runs below. The main method is r²SCAN+rVV10, on whose forces the structures were relaxed. The periodic cell has 220 sites and two walls, and is 28 Å long. Its vectors are held at the clean cell's, midway through a step. The defect repeats every 8.9 Å along the wall, one to 82 Å², and every energy is for that area. A uniform background balances its charge, with no correction. Its images make a charged sheet, whose field can attract a wall that is more polarisable than a domain. One wall was put at 4 places, 2.6 Å apart. At each, the defect began on its own site, wherever the switching had carried that, and its diffusion wasn't searched. Deep in a domain the defect lies 9.0 Å or more from either wall. Each time DFT relaxed it, the learned potential PET-MAD then relaxed 11 shaken copies, and DFT tried the lowest other forms that it found, and those from the wall's other places, if any. Switching carries the defect along, and a wall that leaves it behind wasn't calculated. A wall's stated distance leaves out any slide or lean of under a fifth of a step. At its lowest place, the host's moves and any empty site count from a clean cell whose wall lies only about there, which can shift them by 0.1 Å or more. A climbing elastic band joins each place to the next. It began on the clean wall's path, and on another too where PET-MAD found a lower one from other orders of the moving rows. The values in r²SCAN, PBEsol, LDA and HSE06 are single points on the main method's structures, stretched to each one's own lattice, which tend to agree better than separate relaxations would. A step has separate humps for Li's and Nb's crossings, and the LDA's higher one can differ from the main method's, so no barrier is given in the LDA, and its energies at the bands' tops may lie under its own tops. Our DFT code's energies are on a shifted 2×2×1 k-mesh, at a cutoff of 540 eV (510 in HSE06). Its search for lower electronic states was on for each of those points, which were closed shells, without spin. Er's 4f shell is held in the core, as in a 3+ ion.", "numerical_checks": "For 55 cases in AlN, GaN and ZnO, a cell of 1.5 or 2 times the area, with longer columns, changed 54 bindings by 0.012 eV on average (7% of their mean size, and 0.15 eV at most, though some under 0.04 eV rose by half or more), and one by 0.22 eV, or 46% (GaN's N vacancy with a charge of +3, which took another form in the wider cell). But the barrier through the defect, less the clean wall's, fell in 46 of the 47 that have one, on average by about 100% of its mean size, and in nine enough to change its sign. For three defects in PbTiO₃, at 2.25 times the area, those two changes were 27% and 87%. For six at HfO₂'s Pbca wall, at twice the area, they were 7% and 104%, and for a charged vacancy the second changed sign. At another of HfO₂'s (010) walls three bindings fell by 8 to 38%, most for a charged vacancy that had held the wall partway through a step. So barriers, and such bindings, hold only for the cell that is named. Other walls of fluorites, and the niobates, hadn't been compared so. In 16 cases VASP's bindings on the same structures differed by 4% on average. Three times as many shaken copies changed none of 15 defects in AlN, HfO₂ and PbTiO₃ by over 1 meV, but shakes can miss a lower form altogether. Only fluorites can have had such starts, and the method says if they did. ", "series": ["The 180° wall on (11-20), the Y wall, in LiNbO₃, on its own relaxed lattice, with a defect at (0.25, 0.25, 0.25) of the non-polar parent's rhombohedral cell, in a supercell of 220 sites, changing the defect"], "lab_check": "No measured barrier or binding energy was found, nor any directly measured wall energy, so those are unchecked. The main method met all three marks on walls' structure, which were set beforehand. Across LiNbO₃'s Y wall Nb's shift changes by 55.5 pm, against an imaged 55 (1% more), and goes from −90% to +90% in 4.8 Å, against 2.6 to 5.2 (arXiv:1807.06525). The Y wall is 11% lower than the X wall, and is the one that real domains favour (as quoted in arXiv:1611.02059).", "frame": "The wall lies in the xy plane, with the domain A above it and B below, and a step moves it upwards, so that B grows. From the non-polar parent, A's cations are shifted against its anions towards +x, and B's towards −x, and at a 90° wall both towards +z as well. A row is a line of atoms along x.", "meanings": "The binding energy is how far the lowest of the wall's places lies below the defect deep in the domain that it prefers. It's about zero or negative for a defect that repels the wall. The highest climb is the largest rise from any place to a later one as the wall passes, where steps beyond those calculated are taken to have the clean barrier.", "binding_energy_eV": {"r²SCAN+rVV10": 0.034, "r²SCAN": 0.03, "PBEsol": 0.02, "LDA": 0.018, "HSE06": 0.031}, "energy_deep_in_B_less_that_deep_in_A_eV": {"r²SCAN+rVV10": 0.0, "r²SCAN": -0.001, "PBEsol": 0.001, "LDA": 0.002, "HSE06": -0.001}, "clean_wall's_barrier_eV": {"r²SCAN+rVV10": 0.212, "r²SCAN": 0.214, "PBEsol": 0.172}, "barrier_of_the_step_through_the_defect_upwards_and_downwards_eV": {"r²SCAN+rVV10": [0.133, 0.118], "r²SCAN": [0.129, 0.12], "PBEsol": [0.114, 0.102], "HSE06": [0.104, 0.102]}, "highest_climb_to_pass_the_defect_upwards_and_downwards_eV": {"r²SCAN+rVV10": [0.246, 0.246], "r²SCAN": [0.243, 0.244], "PBEsol": [0.193, 0.2], "HSE06": [0.251, 0.252]}, "as_the_wall_passes": {"states": ["defect deep in A", "wall 3.9 Å below the defect", "top of band 1", "wall 1.3 Å below the defect", "top of band 2", "wall 1.3 Å above the defect", "top of band 3", "wall 3.8 Å above the defect", "defect deep in B"], "energies_eV": {"r²SCAN+rVV10": [0.0, -0.011, 0.124, 0.041, 0.174, 0.056, 0.194, -0.034, 0.0], "r²SCAN": [0.0, -0.004, 0.133, 0.061, 0.19, 0.07, 0.194, -0.03, -0.001], "PBEsol": [0.0, -0.004, 0.122, 0.056, 0.17, 0.068, 0.179, -0.02, 0.001], "LDA": [0.0, -0.014, 0.098, 0.015, 0.138, 0.052, 0.184, -0.018, 0.002], "HSE06": [0.0, 0.002, 0.129, 0.068, 0.173, 0.07, 0.178, -0.032, -0.001]}}, "in_r²SCAN+rVV10": {"clean_wall_energy_mJ_per_m2": 174, "single_domain": {"lattice_Å": {"a": 5.117, "c": 13.838}, "change_of_polarisation_as_the_wall_passes_by_Berry_phases_µC_per_cm2": 165.4}, "deep_in_A": {"Er in place of Li": {"distances_to_the_nearest_counter_ions_Å": [2.14, 2.14, 2.15, 2.33, 2.34, 2.36], "Bader_charge": 2.18}, "furthest_move_of_a_host_atom": "O, by 0.23 Å"}, "deep_in_B": {"Er in place of Li": {"distances_to_the_nearest_counter_ions_Å": [2.14, 2.14, 2.15, 2.33, 2.34, 2.36], "Bader_charge": 2.18}, "furthest_move_of_a_host_atom": "O, by 0.23 Å"}, "at_the_lowest_of_the_wall's_places": {"Er in place of Li": {"distances_to_the_nearest_counter_ions_Å": [2.13, 2.15, 2.16, 2.33, 2.36, 2.37], "Bader_charge": 2.18}, "furthest_move_of_a_host_atom": "O, by 0.21 Å"}}, "from_the_last_filled_level_to_the_first_empty_one_on_the_k-mesh_deep_in_A_deep_in_B_and_at_the_lowest_place_eV": {"r²SCAN+rVV10": [3.64, 3.64, 3.6], "HSE06": [4.64, 4.64, 4.58], "with_the_walls_and_no_defect": {"r²SCAN+rVV10": 3.61, "HSE06": 4.6}}, "structure_in_r²SCAN+rVV10": {"about": "The atoms within 3.9 Å of the defect at the lowest of the wall's places, in Å from it.", "atoms": ["Er 0.000 0.000 0.000", "O 0.445 1.861 0.942", "O 0.498 -1.774 1.102", "O 0.488 -0.028 -2.100", "O -1.776 -0.167 1.493", "O -1.764 -1.228 -0.965", "O -1.773 1.438 -0.655", "O 2.590 0.237 1.545", "O 2.645 -1.463 -0.686", "O 0.372 0.031 3.141", "O 2.697 1.315 -1.018", "O 0.434 -2.720 -1.627", "Nb -1.011 3.070 0.017", "Nb -0.976 -1.554 2.663", "Nb -0.971 -1.494 -2.721", "O 0.433 2.796 -1.616", "Nb -3.281 0.002 -0.019", "Nb 1.424 -3.070 -0.062", "Nb 1.391 1.597 -2.690", "Nb 1.374 1.576 2.712", "Li 2.039 2.879 0.016", "Li 2.061 -1.460 2.471", "Li 2.022 -1.411 -2.634", "Nb 3.637 -0.006 -0.009", "Li -2.532 1.495 2.496", "Li -2.507 1.485 -2.581"]}, "run_times": ["r²SCAN+rVV10 relaxation of the unit cell in our DFT code, with starts or steps proposed by the learned potential PET-MAD, and its Berry phases (10 atoms): 77 s on 8 vCPUs (AMD EPYC).", "r²SCAN+rVV10 relaxations and elastic bands of a clean wall in our DFT code, with starts or steps proposed by the learned potential PET-MAD (110 atoms): 1,343 s on 8 vCPUs (AMD EPYC).", "r²SCAN+rVV10 single points in our DFT code, with a search for lower electronic states, 3 runs (110 to 220 atoms): 279 to 2,952 s each on 16 vCPUs (AMD EPYC, AMD EPYC 9755).", "r²SCAN+rVV10 relaxations and elastic bands of the clean wall in the defect's cell, in our DFT code, with starts or steps proposed by the learned potential PET-MAD (220 atoms): 1,283 s on 32 vCPUs (AMD EPYC).", "r²SCAN+rVV10 relaxations of the defect with the wall at one place, in our DFT code, with starts or steps proposed by the learned potential PET-MAD, 6 runs (220 atoms): 202 to 1,336 s each on 16 vCPUs (AMD EPYC, Intel Xeon).", "r²SCAN+rVV10 relaxations in our DFT code, where the defect's forms at the wall's places differed, from each other's: 11 s on 16 vCPUs (Intel Xeon).", "r²SCAN+rVV10 elastic bands of one step of the wall, in our DFT code, with starts or steps proposed by the learned potential PET-MAD, 3 runs (220 atoms): 1,698 to 5,544 s each on 16 vCPUs (AMD EPYC, Intel Xeon).", "r²SCAN relaxation of the unit cell in our DFT code, with starts or steps proposed by the learned potential PET-MAD, and its Berry phases (10 atoms): 94 s on 8 vCPUs (AMD EPYC).", "r²SCAN single points in our DFT code, with a search for lower electronic states, 2 runs (220 atoms): 487 to 2,369 s each on 16 vCPUs (AMD EPYC, AMD EPYC 9755).", "PBEsol relaxation of the unit cell in our DFT code, with starts or steps proposed by the learned potential PET-MAD, and its Berry phases (10 atoms): 50 s on 8 vCPUs (AMD EPYC).", "PBEsol single points in our DFT code, with a search for lower electronic states, 2 runs (220 atoms): 149 to 1,444 s each on 16 vCPUs (AMD EPYC, Intel Xeon).", "LDA relaxation of the unit cell in our DFT code, with starts or steps proposed by the learned potential PET-MAD, and its Berry phases (10 atoms): 43 s on 8 vCPUs (AMD EPYC).", "LDA single points in our DFT code, with a search for lower electronic states, 2 runs (220 atoms): 140 to 807 s each on 16 vCPUs (AMD EPYC).", "HSE06 relaxation of the unit cell in our DFT code, with starts or steps proposed by the learned potential PET-MAD (10 atoms): 138 s on 8 vCPUs (AMD EPYC).", "HSE06 single points in our DFT code, with a search for lower electronic states (220 atoms): 99 s on one H200.", "HSE06 single points in our DFT code, with a search for lower electronic states (220 atoms): 170 s on one H100."]}